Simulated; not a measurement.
{"material": "amorphous Tm₀.₉Ta₀.₁O₁.₆ on GaN", "family": "amorphous insulators on GaN and silicon carbide", "design": {"channel": "GaN", "host": "Tm", "guest": "Ta", "share": 0.1, "nitrogen": 0}, "what": "one cell of amorphous Tm₀.₉Ta₀.₁O₁.₆", "formula": "Ta4Tm34O61", "method": "Quenched from the melt with the learned potential PET-MAD, which also gave the vibrations, and relaxed with its cell in r²SCAN (our DFT code). The gap with vibrations is from one snapshot, so its difference from the gap at rest is noisy. A gap is at Γ. It passes over one filled level for every 20 anions, and up to as many empty ones that are spread over fewer than ten atoms. The optical permittivity is from r²SCAN in VASP.", "check_against_measurements": {"summary": "Barriers for holes were compared with 18 photoemission values from three groups, mostly of simple oxides on GaN. A change of insulator within one group's values was 0.63 eV off, against 1.03 eV for predicting no change, but among the metal oxides alone it was hardly better than predicting no change. Barriers for electrons failed the same check (1.6 eV off, no better than no change), and oxynitrides, the interface's own dipole and the other properties are unchecked.", "properties": {"barrier for holes": {"bar": "missed, with an error in a change of 0.63 eV, where 0.5 was allowed and predicting no change gives 1.03", "least_change_taken_as_resolved": "0.65 eV"}}, "failed": {"barrier for electrons": "an error in a change of 1.63 eV, against a bar of 0.50 and 1.60 for predicting no change"}}, "known_limit": "Against 12 measured cases on GaN and SiC, ten of this method's conduction edges were within about 0.8 eV, as often high as low. MgO's was about 3 eV too low, and that of an oxide of Al and Ti 1.5 eV too high. So a change in the barrier for electrons between insulators was no better than predicting none. Where our DFT code holds a lanthanide's 4f shell in the core, it uses pslibrary's PAW files with an added f projector. That projector was set by agreement with VASP, so a repeat in VASP isn't wholly independent.", "caveats": ["The learned potential treated Tm as Lu. DFT has Tm with its 4f shell in the core, so the edges leave out any 4f levels.", "By our own rule, a cell is partly crystallised if its cations' strongest Bragg peak is over half a perfect crystal's. Glassy ones have 0.15 to 0.4 of it, and some lie between.", "The hybrid's gaps of these glasses can miss those of real films by about 2 eV either way. Silica's is 9.9 eV against a measured 8.9 (Afanas'ev and Stesmans, 2000), and MgO's barriers on GaN are 2.3 eV for holes and 0.1 for electrons, against a measured 1.2 and 2.8 (Supardan and colleagues, 2019)."], "quench_ps": 14.1, "partly_crystallised": false, "density_g_cm3": 8.868, "optical_permittivity_zz": 3.789, "gap_ev": {"r2scan": 4.351, "hse06": 5.378, "dielectric_dependent_pbe0": 6.247, "dielectric_dependent_pbe0_with_vibrations": 5.821}, "cations": {"Ta": {"anions_around": 6.0, "median_bond_angstrom": 1.978}, "Tm": {"anions_around": 6.029, "median_bond_angstrom": 2.23}}, "largest_force_left_ev_angstrom": 0.023, "structure_from_learned_potential": {"lattice_angstrom": [[11.142, 0.0, 0.0], [0.0, 11.142, 0.0], [0.0, 0.0, 11.142]], "sites_fractional": [["Ta", 0.9217, 0.8431, 0.2471], ["Tm", 0.6351, 0.3202, 0.1697], ["Ta", 0.1212, 0.0064, 0.5969], ["Tm", 0.5995, 0.0813, 0.9086], ["Tm", 0.1477, 0.5417, 0.7356], ["O", 0.6846, 0.7032, 0.7845], ["O", 0.6775, 0.962, 0.0434], ["Tm", 0.2836, 0.6321, 0.9954], ["O", 0.4496, 0.345, 0.2506], ["O", 0.2394, 0.0511, 0.7516], ["O", 0.3323, 0.5833, 0.6756], ["O", 0.5164, 0.1922, 0.7717], ["O", 0.0583, 0.1653, 0.6521], ["Tm", 0.7383, 0.5987, 0.1756], ["O", 0.244, 0.055, 0.4908], ["O", 0.5735, 0.3894, 0.563], ["O", 0.6536, 0.7171, 0.038], ["O", 0.135, 0.4155, 0.5889], ["Tm", 0.1078, 0.1175, 0.3277], ["O", 0.8113, 0.2075, 0.1351], ["Tm", 0.4268, 0.3182, 0.927], ["O", 0.329, 0.819, 0.3828], ["Ta", 0.2009, 0.453, 0.4269], ["O", 0.8007, 0.1808, 0.6167], ["Tm", 0.834, 0.5829, 0.7349], ["O", 0.0065, 0.6543, 0.6589], ["Tm", 0.4435, 0.5318, 0.2049], ["Tm", 0.641, 0.8086, 0.3773], ["O", 0.9997, 0.2028, 0.8988], ["O", 0.5855, 0.6329, 0.2956], ["O", 0.5471, 0.2116, 0.0413], ["O", 0.7403, 0.4397, 0.303], ["O", 0.7151, 0.9039, 0.5242], ["Tm", 0.6203, 0.837, 0.6684], ["O", 0.0474, 0.478, 0.8887], ["Tm", 0.1715, 0.2222, 0.8189], ["Tm", 0.6836, 0.3137, 0.724], ["O", 0.7114, 0.9614, 0.7935], ["O", 0.3723, 0.4682, 0.4743], ["O", 0.4313, 0.7202, 0.9091], ["Tm", 0.7777, 0.8351, 0.9344], ["O", 0.5973, 0.49, 0.0859], ["O", 0.2488, 0.5095, 0.2656], ["O", 0.9082, 0.7037, 0.8732], ["Tm", 0.0293, 0.8115, 0.7772], ["Tm", 0.9156, 0.344, 0.2567], ["Tm", 0.3842, 0.9946, 0.3488], ["O", 0.7563, 0.2108, 0.87], ["Tm", 0.265, 0.2839, 0.1667], ["O", 0.8803, 0.3892, 0.7129], ["O", 0.7994, 0.58, 0.5478], ["Tm", 0.5058, 0.8366, 0.0681], ["O", 0.1813, 0.6288, 0.4636], ["O", 0.4317, 0.8848, 0.6655], ["O", 0.0147, 0.9786, 0.1964], ["O", 0.1963, 0.2941, 0.3676], ["O", 0.4863, 0.0852, 0.4771], ["Tm", 0.6772, 0.0596, 0.2051], ["Tm", 0.4056, 0.0922, 0.6454], ["Tm", 0.9619, 0.1066, 0.0603], ["O", 0.8813, 0.7579, 0.1088], ["O", 0.1356, 0.6791, 0.106], ["O", 0.009, 0.4619, 0.3942], ["O", 0.286, 0.3784, 0.7814], ["O", 0.3634, 0.2696, 0.5893], ["Tm", 0.8763, 0.0863, 0.7786], ["Tm", 0.8403, 0.0439, 0.4884], ["Tm", 0.9668, 0.6375, 0.4664], ["Tm", 0.8849, 0.3617, 0.9202], ["O", 0.5141, 0.4393, 0.786], ["O", 0.04, 0.7664, 0.3348], ["O", 0.8851, 0.4752, 0.0974], ["O", 0.0257, 0.9892, 0.4521], ["O", 0.2829, 0.106, 0.2382], ["O", 0.6313, 0.1987, 0.3204], ["O", 0.374, 0.7091, 0.1482], ["O", 0.9576, 0.95, 0.662], ["O", 0.1813, 0.7191, 0.853], ["Tm", 0.9651, 0.3101, 0.5617], ["Tm", 0.992, 0.6124, 0.0163], ["Ta", 0.4018, 0.4242, 0.6536], ["Tm", 0.3474, 0.7354, 0.5497], ["O", 0.7361, 0.4706, 0.8629], ["O", 0.8124, 0.7167, 0.3328], ["O", 0.7976, 0.953, 0.3054], ["O", 0.2703, 0.227, 0.9808], ["O", 0.541, 0.9237, 0.2511], ["O", 0.9348, 0.2076, 0.3966], ["Tm", 0.216, 0.7049, 0.2772], ["Tm", 0.326, 0.8674, 0.8204], ["O", 0.5486, 0.7077, 0.5248], ["Tm", 0.4863, 0.2697, 0.4252], ["O", 0.3576, 0.4626, 0.0369], ["Tm", 0.5858, 0.5875, 0.9062], ["Tm", 0.6466, 0.536, 0.4554], ["O", 0.9385, 0.9573, 0.9195], ["O", 0.0643, 0.2373, 0.1684], ["O", 0.4444, 0.9616, 0.9337], ["O", 0.1841, 0.8512, 0.6447]]}, "structure_after_r2scan": {"lattice_angstrom": [[11.122, 0.109, 0.006], [0.109, 11.106, -0.311], [0.006, -0.311, 11.293]], "sites_fractional": [["Ta", 0.9534, 0.82, 0.2435], ["Tm", 0.6303, 0.306, 0.1569], ["Ta", 0.1207, 0.0146, 0.6036], ["Tm", 0.5735, 0.0899, 0.9227], ["Tm", 0.1223, 0.5233, 0.7287], ["O", 0.6675, 0.7121, 0.801], ["O", 0.6563, 0.9689, 0.0503], ["Tm", 0.2677, 0.6689, 0.9918], ["O", 0.4584, 0.3632, 0.2404], ["O", 0.2319, 0.0672, 0.7518], ["O", 0.306, 0.587, 0.6778], ["O", 0.4979, 0.1926, 0.7772], ["O", 0.0615, 0.1747, 0.6436], ["Tm", 0.7421, 0.5884, 0.1675], ["O", 0.2545, 0.0381, 0.5006], ["O", 0.5711, 0.3807, 0.545], ["O", 0.6305, 0.7119, 0.0476], ["O", 0.1167, 0.4254, 0.546], ["Tm", 0.1227, 0.1114, 0.3287], ["O", 0.8142, 0.1827, 0.1411], ["Tm", 0.3991, 0.3398, 0.9078], ["O", 0.3513, 0.8021, 0.4067], ["Ta", 0.2057, 0.4487, 0.3942], ["O", 0.8019, 0.1929, 0.6311], ["Tm", 0.8055, 0.6017, 0.7067], ["O", 0.9921, 0.6587, 0.655], ["Tm", 0.4523, 0.5455, 0.1867], ["Tm", 0.6828, 0.7905, 0.3885], ["O", 0.9732, 0.1922, 0.9057], ["O", 0.5983, 0.6195, 0.3035], ["O", 0.4905, 0.2307, 0.0377], ["O", 0.7498, 0.4186, 0.2787], ["O", 0.7088, 0.9204, 0.5347], ["Tm", 0.6165, 0.8399, 0.6731], ["O", 0.1311, 0.5567, 0.9152], ["Tm", 0.1374, 0.2401, 0.8174], ["Tm", 0.6474, 0.3019, 0.7122], ["O", 0.6903, 0.9632, 0.8065], ["O", 0.3688, 0.4686, 0.4721], ["O", 0.4206, 0.7427, 0.9086], ["Tm", 0.7585, 0.8256, 0.9448], ["O", 0.6176, 0.4751, 0.0666], ["O", 0.2669, 0.5273, 0.256], ["O", 0.8966, 0.6928, 0.8682], ["Tm", 0.0175, 0.82, 0.7866], ["Tm", 0.9268, 0.3298, 0.2479], ["Tm", 0.4092, 0.974, 0.3633], ["O", 0.7251, 0.2209, 0.8758], ["Tm", 0.3158, 0.2273, 0.1494], ["O", 0.9901, 0.3886, 0.7664], ["O", 0.8443, 0.4849, 0.5377], ["Tm", 0.4934, 0.8489, 0.0806], ["O", 0.1846, 0.6263, 0.4593], ["O", 0.4271, 0.8843, 0.6683], ["O", 0.0217, 0.9682, 0.2031], ["O", 0.2485, 0.2844, 0.3449], ["O", 0.4941, 0.0933, 0.4832], ["Tm", 0.6991, 0.0348, 0.222], ["Tm", 0.3963, 0.0962, 0.6393], ["Tm", 0.9702, 0.0896, 0.0632], ["O", 0.8556, 0.7536, 0.1114], ["O", 0.0885, 0.7234, 0.1475], ["O", 0.0406, 0.4682, 0.3314], ["O", 0.2655, 0.3782, 0.7614], ["O", 0.3565, 0.2712, 0.5803], ["Tm", 0.8465, 0.0789, 0.7939], ["Tm", 0.8507, 0.0396, 0.502], ["Tm", 0.9834, 0.6162, 0.4608], ["Tm", 0.8598, 0.3588, 0.9095], ["O", 0.4989, 0.4427, 0.7684], ["O", 0.0463, 0.7782, 0.3722], ["O", 0.8906, 0.4699, 0.0717], ["O", 0.0346, 0.0029, 0.4576], ["O", 0.301, 0.063, 0.2393], ["O", 0.5946, 0.1765, 0.2887], ["O", 0.3609, 0.7291, 0.1546], ["O", 0.9515, 0.9638, 0.6663], ["O", 0.1679, 0.8098, 0.9001], ["Tm", 0.9515, 0.3192, 0.572], ["Tm", 0.9871, 0.6226, 0.017], ["Ta", 0.3844, 0.43, 0.6401], ["Tm", 0.3023, 0.7427, 0.5707], ["O", 0.7378, 0.4564, 0.7994], ["O", 0.8407, 0.6821, 0.3313], ["O", 0.8209, 0.926, 0.3229], ["O", 0.2472, 0.2557, 0.9754], ["O", 0.566, 0.8992, 0.2683], ["O", 0.9451, 0.2185, 0.4], ["Tm", 0.2216, 0.715, 0.292], ["Tm", 0.3178, 0.8985, 0.8343], ["O", 0.6743, 0.6766, 0.5531], ["Tm", 0.4636, 0.2718, 0.4117], ["O", 0.3945, 0.5157, 0.999], ["Tm", 0.5599, 0.5903, 0.9083], ["Tm", 0.6756, 0.5053, 0.4435], ["O", 0.9156, 0.9481, 0.92], ["O", 0.0761, 0.21, 0.1738], ["O", 0.4219, 0.9846, 0.9644], ["O", 0.1696, 0.8541, 0.6586]]}, "run_times": ["r²SCAN and HSE06 on the channel's crystal in our DFT code (4 atoms): 11 s on 16 vCPUs (Intel Xeon).", "melt, quench and vibrations of the glass with PET-MAD, 6 runs (99 atoms): 2,076 to 2,192 s each on 4 vCPUs (AMD EPYC).", "r²SCAN relaxation of the glass in our DFT code, 6 runs (99 atoms): 139 to 626 s each on 16 vCPUs (Intel Xeon).", "levels of the glass in our DFT code, once with HSE06 and twice with dielectric-dependent PBE0, 6 runs (99 atoms): 319 to 425 s each on 16 vCPUs (Intel Xeon).", "melt and quench of the insulator on the channel with PET-MAD, 10 runs (281 atoms): 775 to 2,144 s each on 16 vCPUs (AMD EPYC, Intel Xeon).", "r²SCAN relaxation of the stack in our DFT code, 10 runs (371 atoms): 350 to 1,173 s each on 16 vCPUs (AMD EPYC, Intel Xeon)."]}